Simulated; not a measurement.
{"formula": "ZrOS", "space_group": "P2_13", "property": "point defect", "of": {"defect": "Fe on Zr's site"}, "method": {"name": "HSE06 supercell at one k-point, with the atoms held where r²SCAN left them after a search in PBEsol, and corrected for its size", "program": "VASP 6.6.1, with our DFT code for the band gap and the permittivities, and pydefect 0.10.1 for the correction", "known_error": "Twelve levels of V to Ni in five semiconductors, none an oxide or halide, lay 0.2 eV too near the valence band on average and up to 0.75."}, "notes": ["Where Fe has a partly filled d or f shell, its levels are less sure, since its structures and spins come from semilocal functionals, and a hybrid too can misplace such a shell.", "Only the nearest neighbours are listed, so longer bonds may be left out.", "The remaining notes are on the crystal's structure and ground state.", "The gap in r²SCAN is typically 20 to 30% too narrow, by our tests."], "caution": "Some of these results are doubtful; see the notes after them.", "structure": {"cell": {"a": 5.723}, "sites": [["Zr", "4a", 0.3213, 0.3213, 0.3213], ["O", "4a", 0.905, 0.905, 0.905], ["S", "4a", 0.5821, 0.5821, 0.5821]], "relaxed_in": "r²SCAN", "starting_structure": "a measured one from the Crystallography Open Database"}, "values": {"host_band_gap_eV": 3.54, "stable_charges": [2, -1, -2], "transition_levels": [{"charges": "+2/-1", "above_valence_band_eV": 0.48, "below_conduction_band_eV": 3.06}, {"charges": "-1/-2", "above_valence_band_eV": 1.9, "below_conduction_band_eV": 1.64}]}, "ground_state": {"method": "r²SCAN", "program": "our DFT code", "energy_above_hull_meV_per_atom": 0, "magnetic_order": "none"}, "notes_on_the_results": {"notes": ["Charges from +4 to −4 were calculated, in a supercell of 48 atoms whose images lie 9.9 Å apart. There, at one mean-value k-point, away from Γ, VASP relaxed 55 defect structures with PBEsol, and then, with r²SCAN, the best at each charge that the defect held. A relaxation stops, often at its first step in the second functional, once it is predicted to gain under 4 meV more in the first or 8 meV in the second, and that gain is counted. One that runs out of steps may have up to 50 meV left. The size correction (after Kumagai and Oba) uses a static permittivity of 16.9.", "VASP then ran HSE06 on seven of the defect's structures and on the perfect cell, with the atoms held. Those are the states that were stable in r²SCAN or might become so, with any other spin that lay lowest in PBEsol but that neither of the two could hold, and the hybrid hasn't tested any other charge. The valence-band top is the perfect cell's highest level, moved by r²SCAN's step from its k-point to the true top, and the gap of 3.5 eV is HSE06's by our DFT code.", "As the Fermi level rises through the gap, the defect's charge goes from +2 to −1, then −2. (+2/−1) lies 0.48 eV above the valence-band top and 3.06 eV below the conduction-band bottom. It takes more than one electron at once (negative U), and there the charge +1 lies 0.56 eV higher and 0 lies 0.14 eV higher. (−1/−2) lies 1.90 eV above the valence-band top and 1.64 eV below the conduction-band bottom.", "Counting from the valence-band top, the study from r²SCAN's energies, in the same gap, has (+3/+2) at 0.04 eV; (+2/0) at 0.54 eV; (0/−1) at 0.56 eV; (−1/−2) at 2.38 eV.", "At a charge of −2, with four unpaired electrons and 95% of the atoms' spin on one Fe, it has 3 O at 2.13 to 2.18 Å and 4 S at 2.67 to 2.72 Å, where Zr had 3 O at 2.09 Å and 4 S at 2.59 to 2.74 Å. At a charge of −1, with five unpaired electrons and 86% of the atoms' spin on one Fe, it has 3 O at 2.07 Å and 4 S at 2.54 to 2.72 Å, where Zr had 3 O at 2.09 Å and 4 S at 2.59 to 2.74 Å. At a charge of +2, with four unpaired electrons and 87% of the atoms' spin on one Fe, it has 3 O at 1.96 to 2.13 Å and 3 S at 2.31 to 2.46 Å, where Zr had 3 O at 2.09 Å and 4 S at 2.59 to 2.74 Å (of which 1 S is now 3.00 Å away), and lies 0.5 Å off the site, and one O atom has moved 1.2 Å off its site, and one O and one S have formed a bond of 1.69 Å.", "At a charge of 0, HSE06 leaves a force of 0.9 eV/Å, net of any in the perfect cell, on an atom of a localised state that misses being stable by 0.14 eV, so that state might gain up to some tenths of an eV by relaxing.", "HSE06 often makes so wide a gap too narrow, by a few tenths of an eV or, in the widest, by over 2 eV, so levels may lie further from one edge or both than is given, and one just inside the true gap may be missed.", "The remaining notes are on the crystal's structure and ground state.", "An estimate puts this formula's other structure higher. It rests on a stored DFT result in our DFT code's r²SCAN+rVV10, shifted by a fit to the scale of our DFT code's r²SCAN. Only the shift depends on a structure that a learned potential relaxed."]}, "run_times": {"this_property": ["Our DFT code, r²SCAN single point (12 atoms, 54 k-points): 7 s on 4 vCPUs (AMD EPYC).", "Our DFT code, HSE06 single point with band energies (12 atoms, 54 k-points, bands at 3 k-points): 35 s on 16 vCPUs (AMD EPYC).", "Our DFT code, r²SCAN single point with band energies (12 atoms, 5×5×5 k-mesh, bands at 4 k-points): 8 s on 4 vCPUs (AMD EPYC).", "Our DFT code, r²SCAN DFPT Γ-point phonons, permittivity and Born charges with their ground state (12 atoms, 54 k-points, further k-points of its own for the field's response): 15 s on 16 vCPUs (AMD EPYC).", "pydefect, finite-size charge corrections, 65 runs: 2 to 4 s each on 4 vCPUs, summing to 2.5 min.", "Its runs, timed or not, include those on the perfect crystal, and the semilocal search for the defect's structures."]}}